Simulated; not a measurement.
{"formula": "CsHIF7", "space_group": "P-1", "property": "pair of antisites", "of": {"defect": "F and I on each other's sites", "charge": 0}, "method": {"name": "r²SCAN supercell, relaxed in a fixed cell", "program": "dft", "known_error": "It wasn't checked against measurement; in our tests larger cells changed it by up to 0.52 eV, and may change it by more where the two atoms aren't neighbours or leave their sites."}, "notes": ["Only the neutral defect was calculated, though in a crystal with a gap a charged one may cost less.", "An element's sites are numbered in the order in which the structure lists them.", "The values leave out spin–orbit coupling.", "The remaining notes are on the crystal's structure and ground state.", "The gap of a halide in r²SCAN is typically 25 to 35% too narrow, by our tests.", "With spin–orbit coupling a gap in r²SCAN is usually too narrow, so it needn't be nearer the real one than the gap without."], "structure": {"cell": {"a": 5.324, "b": 8.197, "c": 8.442, "alpha": 108.7, "beta": 106.31, "gamma": 92.14}, "sites": [["Cs", "2i", 0.1556, 0.3307, 0.2264], ["H", "2i", 0.1883, 0.7147, 0.5559], ["I", "2i", 0.3041, 0.1471, 0.7315], ["F", "2i", 0.0583, 0.8469, 0.5317], ["F", "2i", 0.115, 0.3307, 0.8327], ["F", "2i", 0.2264, 0.0367, 0.8886], ["F", "2i", 0.2716, 0.6165, 0.5852], ["F", "2i", 0.41, 0.9895, 0.2913], ["F", "2i", 0.4346, 0.7263, 0.0569], ["F", "2i", 0.4722, 0.3068, 0.6554]], "relaxed_in": "r²SCAN", "starting_structure": "a measured one from the Crystallography Open Database"}, "values": {"energy_to_exchange_two_nearby_atoms_eV": null}, "ground_state": {"method": "r²SCAN", "program": "dft", "energy_above_hull_meV_per_atom": 0, "magnetic_order": "none"}, "notes_on_the_results": {"notes": ["Its energy isn't settled. Of the 54 atoms over 5.0 Å away, it moves 2 by more than the 0.5 Å that is allowed. The largest such move is F's 1.12 Å, so the supercell may be too small for it, or the crystal unstable. A pair that lies 7.91 eV above the cheapest fails a check. Of the 44 atoms over 5.0 Å away, it moves 30 by more than the 0.5 Å that is allowed. The largest such move is F's 2.34 Å, so the supercell may be too small for it, or the crystal unstable. With both atoms back on their own sites, the supercell doesn't return to the crystal's state, but stays 0.51 eV above it. In a supercell of 100 atoms that repeats every 11.6 Å, the calculation gave 1.19 eV for the exchange of F6–I (1.87 Å). A lone swap's energy in this crystal may be very different, so nothing here counts as a value. A learned potential (PET-OMat) finds the crystal itself ready to distort, which may be its own error, so DFT started from the undistorted crystal. Other minima weren't looked for, and one may be lower. F3–I (1.95 Å), F1–I (2.54 Å), F2–I (1.94 Å), F5–I (1.94 Å), F4–I (4.40 Å), F2–I (4.27 Å), F5–I (3.74 Å), F5–I (3.86 Å) and F3–I (4.20 Å) don't count, since on relaxing one of the two atoms goes back to its own site. But the exchange of F1–I (2.54 Å) then leaves another defect, with an atom of F 1.6 Å from the nearest F site. That takes only about 0.4 eV, on the relaxation's k-points and with no further check, so the crystal may disorder more easily than its swap suggests."]}, "run_times": {"this_property": ["The learned potential PET-OMat, relaxations of a supercell with an antisite pair, 2 runs (100 atoms): 1.8 min (10 defect positions) and 2.6 min (5 defect positions) on 16 vCPUs.", "r²SCAN relaxation in a fixed cell, 17 runs (100 atoms, 4 k-points): from 72 s (10 steps) to 6.4 min (61 steps) on 16 vCPUs (AMD EPYC), summing to 54 min.", "r²SCAN single point, 34 runs: from 10 s (20 atoms, 60 k-points) to 67 s (100 atoms, 4 k-points, spin-polarised) on 16 vCPUs (AMD EPYC), summing to 25 min.", "r²SCAN single point (20 atoms, 20 k-points): 6 s on 4 vCPUs (AMD EPYC).", "r²SCAN relaxation in a fixed cell, unconverged, 2 runs (100 atoms, 4 k-points): 6.2 min (61 steps) and 6.4 min (60 steps) on 16 vCPUs (AMD EPYC).", "Together these used 26 vCPU-hours.", "Its runs, timed or not, include those on the perfect crystal."]}}